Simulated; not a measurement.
{"formula": "Ba3MoO6", "space_group": "R-3", "property": "lattice thermal conductivity", "of": {"temperature_K": 300}, "method": {"name": "the phonons' Boltzmann equation with three-phonon, four-phonon and isotope scattering, and wave-like tunnelling between branches, on forces from r²SCAN", "program": "The DFT code, phono3py 4.13 and FourPhonon 1.3, with our own scripts for the force constants", "known_error": "In our test of r²SCAN near 300 K on 44 crystals that are bonded in three dimensions, it lay typically 13% above single crystals' measured values and 50% above polycrystals', and one in ten was off by a factor of 2."}, "notes": ["The crystal is taken as perfectly ordered, and any mixing of its elements on one kind of site, as in a solid solution, would usually lower the conductivity, and greatly if their masses differ widely.", "The conductivity is a mean over directions, for the perfect lattice as it is at 0 K, whether or not that survives to this temperature.", "The force constants were fitted to the forces in 70 randomly displaced supercells, with Born charges found by perturbation theory with r²SCAN.", "The strongest bonds set the cubic forces' share, which says little of a loosely held atom.", "The carriers' medians are weighted by the heat that each mode carries, and that of the free path needn't be the product of the other two. These medians follow whichever modes still carry the heat, so more scattering can raise them.", "Branches are counted from the lowest at each wavevector.", "The phonons' mesh has 375 wavevectors, and a listed mode's share of the heat is that of all its equivalent wavevectors together. The modes nearest Γ also stand for the longer waves that the mesh misses, so their shares, and those of the lowest frequencies, depend on the mesh.", "Tunnelling between branches is in the conductivity, and is left out of the shares of the heat and of the medians.", "An element's sites are numbered in the order in which the structure lists them.", "Wavevectors q are in the reciprocal axes of the conventional cell.", "The remaining notes are on the crystal's structure and ground state.", "The gap in r²SCAN is typically 20 to 30% too narrow, by our tests."], "values": {"conductivity_W_per_m_K": 2.6, "conductivity_by_axis_W_per_m_K": {"a": 2.8, "b": 2.8, "c": 2.4}, "isotopically_pure_conductivity_W_per_m_K": 2.6, "conductivity_in_100_nm_grains_W_per_m_K": 1.8, "conductivity_by_axis_within_one_100_nm_grain_W_per_m_K": {"a": 1.9, "b": 1.9, "c": 1.7}, "frequency_below_which_heat_is_carried_in_100_nm_grains_cm-1": {"50%": 41, "90%": 118}, "percent_of_heat_by_the_lowest_three_branches_in_100_nm_grains": 71, "lattice_thermal_diffusivity_mm2_per_s": 1.4, "isochoric_heat_capacity_MJ_per_m3_K": 1.89, "heat_carriers": {"median_free_path_nm": 47, "median_speed_km_per_s": 2.1, "median_lifetime_ps": 19, "percent_of_heat_capacity_that_carries_half_the_heat": 0.56}, "frequency_below_which_heat_is_carried_cm-1": {"50%": 36, "90%": 88}, "percent_of_heat_by_frequency_cm-1": {"0 to 20": 19, "20 to 40": 40, "40 to 60": 23, "60 to 80": 7, "80 to 100": 3, "100 to 120": 2, "120 to 140": 2, "over 140": 4}, "percent_of_heat_by_branch": {"1": 23, "2": 32, "3": 26, "4": 3, "5": 2, "6": 1, "7 to 60": 12}, "modes_that_carry_the_most_heat": [{"branch": 3, "at": "q = (1/5, 0, 0)", "equivalent_wavevectors": 6, "frequency_cm-1": 36, "speed_km_per_s": 4.6, "lifetime_ps": 30, "percent_of_heat": 9.8}, {"branch": 2, "at": "q = (1/5, 0, 0)", "equivalent_wavevectors": 6, "frequency_cm-1": 18, "speed_km_per_s": 2.4, "lifetime_ps": 72, "percent_of_heat": 6.4}, {"branch": 3, "at": "q = (0, 1/5, 1/5)", "equivalent_wavevectors": 6, "frequency_cm-1": 42, "speed_km_per_s": 4.3, "lifetime_ps": 20, "percent_of_heat": 4.5}, {"branch": 3, "at": "q = (1/5, 0, 1/5)", "equivalent_wavevectors": 6, "frequency_cm-1": 41, "speed_km_per_s": 4.2, "lifetime_ps": 18, "percent_of_heat": 4.0}, {"branch": 2, "at": "q = (1/5, 0, 1/5)", "equivalent_wavevectors": 6, "frequency_cm-1": 22, "speed_km_per_s": 2.4, "lifetime_ps": 49, "percent_of_heat": 3.4}, {"branch": 3, "at": "q = (0, 0, 1/5)", "equivalent_wavevectors": 2, "frequency_cm-1": 25, "speed_km_per_s": 4.4, "lifetime_ps": 39, "percent_of_heat": 2.9}, {"branch": 2, "at": "q = (0, 1/5, 1/5)", "equivalent_wavevectors": 6, "frequency_cm-1": 20, "speed_km_per_s": 2.1, "lifetime_ps": 49, "percent_of_heat": 2.6}, {"branch": 1, "at": "q = (1/5, 0, 1/5)", "equivalent_wavevectors": 6, "frequency_cm-1": 19, "speed_km_per_s": 2.1, "lifetime_ps": 46, "percent_of_heat": 2.5}], "heat_capacity_weighted_anharmonic_linewidth_percent_of_frequency": 3.8, "cubic_forces_at_classical_thermal_displacements_percent_of_harmonic": 17, "four_phonon_percent_of_heat_carrying_phonons_scattering": 5, "tunnelling_percent_of_conductivity": 12}, "structure": {"cell": {"a": 10.305, "c": 11.999}, "sites": [["Ba", "18f", 0.0401, 0.2692, 0.2064], ["Mo", "3a", 0, 0, 0], ["Mo", "3b", 0, 0, 0.5], ["O", "18f", 0.0249, 0.1635, 0.9059], ["O", "18f", 0.0225, 0.1674, 0.4104]], "relaxed_in": "r²SCAN", "starting_structure": "a calculated one from the Alexandria database"}, "ground_state": {"method": "r²SCAN", "program": "dft", "energy_above_hull_meV_per_atom": 60, "magnetic_order": "none"}, "notes_on_the_results": {"notes": ["The conductivity would be 5% higher without four-phonon scattering, and unchanged in the relaxation-time approximation.", "Our own correction for the longest sound waves, which phono3py's mesh samples poorly, gives 15% of the conductivity.", "The grains' walls are taken to scatter every phonon. The conductivity in grains includes 0.33 W/(m K) of tunnelling, which was calculated again with the walls' scattering added to the modes' widths. The values by axis within one grain include tunnelling.", "Tunnelling isn't calculated again for the mean values without four-phonon scattering and with one isotope of each element, but is held at 0.33 W/(m K).", "By the fitted force constants, the lowest optical mode at Γ is 61 cm⁻¹, with 87% of its kinetic energy on Ba; and the lowest mode of the waves that double the cell, at q = (1/2, 0, 1/2), is 42 cm⁻¹, with 74% of its kinetic energy on Ba, 14% on Mo (14% on Mo2) and 12% on O (10% on O2). A mode can be low because its atoms are heavy, so these shares needn't show which atom is held most loosely.", "A separate calculation of its harmonic spectrum, by frozen waves, found no imaginary mode at its own wavevectors.", "The remaining notes are on the crystal's structure and ground state.", "Another structure of this formula, one from Alexandria in space group P2_1/c, lies 37 meV per atom below the crystal."]}, "run_times": {"this_property": ["Drawing of randomly displaced supercells: 3 s on 4 vCPUs (AMD EPYC).", "r²SCAN single point, 72 runs: from 7 s (60 atoms, 4 k-points) to 38 s (100 atoms, 2×2×2 k-mesh) on 16 vCPUs (AMD EPYC), summing to 17 min.", "r²SCAN single point, 2 runs (80 atoms, 2 k-points): 15 to 20 s each on 4 vCPUs (AMD EPYC).", "r²SCAN DFPT permittivity and Born charges with their ground state (20 atoms, 54 k-points, further k-points of its own for the field's response): 21 s on 16 vCPUs (AMD EPYC).", "phono3py and FourPhonon, phonon Boltzmann transport with three-phonon scattering and randomly sampled four-phonon processes, after a fit of force constants to given forces (20 atoms, 375 three-phonon q-points): 4.7 min on 16 vCPUs (AMD EPYC).", "Together these used 5.9 vCPU-hours."]}}